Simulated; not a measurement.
{"formula": "Cu2O3", "space_group": "R-3c", "property": "Bader charges", "method": {"name": "r²SCAN, with Bader's analysis of the density", "program": "our DFT code", "known_error": "In our tests on over 100 crystals, our DFT code's and VASP's mean charges of an element differed by 0.01 e in the median, and by about 0.3 e at most, in perchlorates, where our DFT code's match a calculation with all the electrons."}, "notes": ["A Bader charge is not an oxidation state: in a salt it's usually smaller, and in an alloy it also counts how the atoms share the space.", "Our own script averages the atoms' charges, and gives any maximum of the density on a bond between two like atoms of a non-metal or metalloid to those atoms.", "The remaining notes are on the crystal's structure and ground state.", "r²SCAN can choose the wrong magnetic order, or give one to a crystal that really has none."], "caution": "The crystal's structure or ground state is in some doubt; see the notes after the results.", "structure": {"cell": {"a": 4.915, "c": 13.437}, "sites": [["Cu", "12c", 0, 0, 0.1521], ["O", "18e", 0.3055, 0, 0.25]], "relaxed_in": "r²SCAN", "starting_structure": "a calculated one from the Alexandria database"}, "values": {"mean_charges_e": {"Cu": 1.44, "O": -0.96}, "mean_basin_volumes_Å3": {"Cu": 7.5, "O": 10.6}}, "ground_state": {"method": "r²SCAN", "program": "our DFT code", "energy_above_hull_meV_per_atom": 66, "magnetic_order": "antiferromagnetic"}, "notes_on_the_results": {"notes": ["The remaining notes are on the crystal's structure and ground state.", "Without a U, the gap in r²SCAN of a compound with moments on an open d shell can be several times too narrow."]}, "run_times": {"this_property": ["Our DFT code, r²SCAN single point with Bader charges (10 atoms, 432 k-points, spin-polarised): 32 s on 4 vCPUs (AMD EPYC)."]}}